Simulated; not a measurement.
{"formula": "Sc8C3N", "space_group": "R-3m", "property": "orbital make-up of the electronic states", "method": {"name": "r²SCAN, with Löwdin's projections of the states", "program": "our DFT code", "known_error": "In our tests on 61 crystals, our DFT code and VASP agreed within 0.05 eV on a centre and 1 point on a share nine times in ten, but another choice of orbitals often changes a share by 10 to 60% of itself, and typically moves a centre by 0.1 eV, or by 0.3 for an early metal's d and 0.7 for a metal's p."}, "notes": ["Our DFT code projects the states on free atoms' orbitals, made orthogonal by Löwdin's method, and our own script averages over energy, so counts and shares are approximate.", "A shell's centre is the mean energy of the middle 80% of its filled states, over all its element's atoms, and its marks are the means around their 10% and 90% points. Its count includes its share of the bonds, so a formally empty shell has one too.", "What a shell has below the lowest energy that is counted, as in the 2s bands of N, O and F, is left out, so its count can be short.", "Energies are from the Fermi level, and states are counted down to −12 eV. A shell may have gaps between its marks, so its centre is a mean and needn't be a level. Weight in a distant band can pull a mark far out, and the centre too.", "Densities of states are of both spins, and are converged to about 5%, except beside narrow peaks and in dips. Those at the Fermi level are averaged over about 0.1 eV, so beside a steep edge they take in its tail.", "The rest of the states lies in shells that aren't named, such as most elements' outer s, or in no orbital, as between the atoms. Most metals' empty p shells aren't projected on, so their neighbours' counts and shares take in part of that weight.", "The d shell of Sc is wide enough to take in part of the neighbours' states, so its weight in the filled states and at the Fermi level can be too high."], "values": {"filled_shells": {"Sc 3d": {"electrons_per_atom": 1.7, "centre_eV": -1.94, "lower_mark_eV": -6.0, "upper_mark_eV": -0.2}, "C 2p": {"electrons_per_atom": 3.5, "centre_eV": -2.43, "lower_mark_eV": -3.7, "upper_mark_eV": -1.3}, "N 2p": {"electrons_per_atom": 4.3, "centre_eV": -4.01, "lower_mark_eV": -4.5, "upper_mark_eV": -2.6}}, "states_at_the_fermi_level_per_eV_per_atom": 0.41, "mean_states_per_eV_per_atom_in_ranges_from_the_fermi_level": {"−1.5 to 0 eV": 0.51, "−0.3 to 0 eV": 0.63, "0 to 0.3 eV": 0.47, "0 to 1.5 eV": 0.72}, "shares_at_the_fermi_level_percent": {"Sc 3d": 91, "C 2p": 1, "the rest": 7}, "states_at_the_fermi_level_per_eV_per_atom_of_its_element": {"Sc 3d": 0.56, "C 2p": 0.024, "N 2p": 0.01}}, "structure": {"cell": {"a": 6.607, "c": 16.362}, "sites": [["Sc", "6c", 0, 0, 0.243], ["Sc", "18h", 0.1661, 0.8339, 0.575], ["C", "9d", 0.5, 0, 0.5], ["N", "3b", 0, 0, 0.5]], "relaxed_in": "r²SCAN", "starting_structure": "a calculated one from the Alexandria database"}, "ground_state": {"method": "r²SCAN", "program": "our DFT code", "energy_above_hull_meV_per_atom": 0, "magnetic_order": "none"}, "notes_on_the_results": {"notes": ["Within 1.5 eV of the Fermi level the density of states, per eV and atom and averaged over about 0.1 eV, is highest (1.09) at +1.25 eV. Within 1.5 eV of the Fermi level it is lowest (0.24) at −1.35 eV."]}, "run_times": {"this_property": ["Our DFT code, r²SCAN single point with density of states (12 atoms, 7×7×7 k-mesh, 12×12×12 k-mesh for the density of states): 18 s on 16 vCPUs (AMD EPYC)."]}}